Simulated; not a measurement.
{"formula": "KCe(NH2)4", "space_group": "C2/c", "property": "relaxed structure and formation energy", "method": {"name": "r²SCAN", "program": "dft", "known_error": "On compounds other than oxides and halides in our tests, it missed measured formation enthalpies by 0.06 eV per atom and volumes by 1.6% on average. Its competing phases and elements may have used any of our builds. Put on one zero, their energies agreed within 0.13 meV per atom in nine of ten, but about one magnetic run in fifty ended in another state."}, "notes": ["A learned potential took the relaxation's first steps, and DFT finished it. No distortion of lower symmetry was looked for, except any that an order of spins or orbitals brings, so the crystal may be unstable against one.", "The hull is built from a list of measured and predicted phases of these elements, in the same method. Most of those were relaxed by a learned potential and then loosely by DFT, which in a few left the potential's cell as it was.", "The formation energy leaves out zero-point energy, which matters with so much hydrogen, and in our tests those of compounds rich in N–H bonds lay 0.06 to 0.19 eV per atom below their measured enthalpies.", "A label such as N1 counts that element's sites, in the structure's order.", "The formation energy is relative to bcc K, fcc Ce, N₂ molecules and H₂ molecules.", "Our list of phases has no other structure of this formula, so none was compared.", "r²SCAN leaves the 4f electron of trivalent Ce at the Fermi level, which can make an insulator a metal. A partly filled 4f shell has several states in r²SCAN, and a calculation can end in one that is up to 0.1 eV per atom above the lowest.", "Beside the open 4f shell of trivalent Ce, Eu or Yb, the gap in r²SCAN usually opens at the 4f levels, and was 4 to 8 times too narrow in our tests on five oxides.", "r²SCAN can choose the wrong magnetic order, or give one to a crystal that really has none.", "The moment on Ce is the spin alone, without the orbital moment, which opposes the spin and is usually larger."], "caution": "Some of these results are doubtful; see the notes after them.", "structure": {"cell": {"a": 7.404, "b": 16.956, "c": 6.21, "beta": 121.46}, "sites": [["K", "4e", 0, 0.194, 0.25], ["Ce", "4e", 0, 0.4305, 0.25], ["N", "8f", 0.2207, 0.4515, 0.7197], ["N", "8f", 0.222, 0.3294, 0.2134], ["H", "8f", 0.1281, 0.158, 0.7436], ["H", "8f", 0.1317, 0.0241, 0.1954], ["H", "8f", 0.1569, 0.3029, 0.0409], ["H", "8f", 0.2228, 0.4162, 0.8544]], "relaxed_in": "r²SCAN", "before_relaxation": {"source": "a guess, made by putting other elements into another crystal's structure, and relaxing or resizing it with learned potentials", "space_group": "C2/c", "cell": {"a": 7.467, "b": 17.176, "c": 6.136, "beta": 119.83}, "sites": [["K", "4e", 0, 0.195, 0.25], ["Ce", "4e", 0, 0.4305, 0.25], ["N", "8f", 0.215, 0.4535, 0.7115], ["N", "8f", 0.2169, 0.3323, 0.2049], ["H", "8f", 0.1378, 0.1519, 0.7545], ["H", "8f", 0.1403, 0.0228, 0.2083], ["H", "8f", 0.1636, 0.3023, 0.0399], ["H", "8f", 0.2156, 0.4183, 0.8466]]}}, "values": {"formation_energy_eV_per_atom": -0.575, "energy_above_hull_meV_per_atom": 0, "cohesive_energy_eV_per_atom": 3.62, "band_gap_eV": 0.55, "gap_is_direct": true, "least_direct_gap_eV": 0.55, "density_g_per_cm3": 2.43, "volume_Å3_per_atom": 11.87, "magnetic_order": "ferromagnetic", "kind_of_order_is_decided_in_this_method": false, "net_moment_μB_per_formula_unit": 1.0, "dimensions_of_bonding": 3, "is_polar": false, "nearest_neighbours_Å": {"N–H": 1.02, "Ce–N": 2.47, "K–N": 2.89}, "neighbours": {"K": "6 N (2 at 2.89, 2 at 2.90 and 2 at 3.16 Å) [KN₆ octahedron, angles 75 to 104°]", "Ce": "6 N (2 at 2.47, 2 at 2.52 and 2 at 2.65 Å) [CeN₆ octahedron, angles 82 to 98°]", "N1": "2 H at 1.02 Å (105° apart), 2 Ce at 2.52 and 2.65 Å (Ce–N–Ce 98°) and 1 K at 3.16 Å", "N2": "2 H at 1.02 Å (103° apart), 1 Ce at 2.47 Å and 2 K at 2.89 and 2.90 Å", "H1": "1 N at 1.02 Å, facing 1 N at 2.92 Å (N–H···N 161°, beyond van der Waals contact)", "H2 and H3": "1 N at 1.02 Å", "H4": "1 N at 1.02 Å, facing 1 N at 2.67 Å (N–H···N 177°)"}, "shortest_distances_of_other_pairs_Å": {"K–K": 3.87, "Ce–Ce": 3.9, "K–Ce": 3.97}, "lowest_mixture_of_other_formulas": [{"formula": "K(NH3)2NH2", "space_group": "C222_1", "share_of_atoms": 0.786, "formation_energy_eV_per_atom": -0.374, "structure_is_from": "the Materials Project"}, {"formula": "CeNH", "space_group": "F-43m", "share_of_atoms": 0.107, "formation_energy_eV_per_atom": -1.198, "structure_is_from": "Alexandria"}, {"formula": "Ce3N4", "space_group": "R-3m", "share_of_atoms": 0.083, "formation_energy_eV_per_atom": -1.582, "structure_is_by_analogy": true}, {"formula": "KNH2", "space_group": "P2_1/m", "share_of_atoms": 0.024, "formation_energy_eV_per_atom": -0.421, "structure_is_from": "the Materials Project"}], "energy_above_that_mixture_meV_per_atom": -11}, "notes_on_the_results": {"notes": ["The lowest orders that were compared lie within 1 meV per magnetic atom of each other, so in this method the crystal would order only below about 10 K, if at all, unless other pairs of spins couple more strongly.", "Through its 6 N, Ce shares edges with 2 Ce. That count leaves out K.", "The magnetic order is undecided, since the lowest states are too close to rank with confidence.", "The band gap is direct, at Γ. Both edges of the gap belong to the majority spin. The valence bands are as high at the zone-boundary point k = (0, 1, 0), to within 0.01 eV. Here k is in the reciprocal axes of the conventional cell."]}, "run_times": {"relaxation_and_ground_state": ["The learned potential PET-MAD, first guess at the structure, which DFT may not use (28 atoms): 14 s on 4 vCPUs (AMD EPYC).", "r²SCAN single point, 11 runs (spin-polarised): from 15 s (28 atoms, 40 k-points, light settings) to 96 s (28 atoms, 120 k-points) on 16 vCPUs, summing to 7.3 min.", "r²SCAN relaxation (28 atoms, 63 k-points, spin-polarised, 10 steps): 2.8 min on 16 vCPUs (Intel Xeon).", "r²SCAN single point (28 atoms, 40 k-points, light settings): 14 s on 4 vCPUs (Intel Xeon).", "r²SCAN single point, 5 runs (56 atoms, 24 k-points, spin-polarised, light settings): 12 to 38 s each on 16 vCPUs, summing to 2.3 min.", "r²SCAN single point with band energies, 2 runs (28 atoms, 120 k-points, spin-polarised): 62 s (bands at 18 k-points) and 1.9 min (bands at 124 k-points) on 16 vCPUs (Intel Xeon).", "Together these used 4.1 vCPU-hours."]}}